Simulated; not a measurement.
{"formula": "Ga2Ge2O7", "space_group": "P2_1/c", "property": "spin–orbit splittings at the band edges", "method": {"name": "r²SCAN with spin–orbit coupling", "program": "dft", "known_error": "In our tests on 11 semiconductors with no atom heavier than tellurium, r²SCAN's split-off energies were typically 5% under the measured ones (in Carrier and Wei, arXiv:cond-mat/0403409), while its gaps are usually too narrow, and its spin splittings have had only one test against measurement (Sakano et al., arXiv:1205.3005)."}, "notes": ["The bands, and so the gap, were made self-consistent with spin–orbit coupling, with no atom moved.", "The crystal has an inversion, which with time reversal keeps every level twofold, so no band's spins are split.", "The remaining notes are on the crystal's structure and ground state.", "The gap in r²SCAN is typically 20 to 30% too narrow, by our tests."], "caution": "The crystal's structure or ground state is in some doubt; see the notes after the results.", "structure": {"cell": {"a": 4.984, "b": 9.688, "c": 5.583, "beta": 103.08}, "sites": [["Ga", "4e", 0.3407, 0.1859, 0.6564], ["Ge", "4e", 0.1577, 0.6033, 0.323], ["O", "2a", 0, 0, 0], ["O", "4e", 0.1005, 0.2186, 0.3253], ["O", "4e", 0.3073, 0.5012, 0.1384], ["O", "4e", 0.42, 0.7096, 0.5006]], "relaxed_in": "r²SCAN", "starting_structure": "a calculated one from the Alexandria database"}, "values": {"r²SCAN_gap_without_the_coupling_eV": 3.36, "r²SCAN_gap_with_the_coupling_eV": 3.36, "valence_top_at": "Γ", "conduction_bottom_at": "Γ", "valence_spin_splitting_meV": 0, "valence_spin_splitting_coefficient_α_eV_Å": 0, "conduction_spin_splitting_meV": 0, "conduction_spin_splitting_coefficient_α_eV_Å": 0}, "ground_state": {"method": "r²SCAN", "program": "dft", "energy_above_hull_meV_per_atom": 56, "magnetic_order": "none"}, "notes_on_the_results": {"notes": ["Without the coupling, neither edge is a threefold level that lies clear of the other bands, so no split-off energy is given.", "The remaining notes are on the crystal's structure and ground state.", "Another structure of this formula, one built by analogy in space group C2/c, lies 20 meV per atom below the crystal."]}, "run_times": {"this_property": ["r²SCAN+SOC single point with band energies (22 atoms, 40 k-points, with a search for the band edges over many further k-points): 17 s on 16 vCPUs (AMD EPYC)."]}}